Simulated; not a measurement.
{"formula": "Ba2HoTaO6", "space_group": "I4/m", "property": "Seebeck coefficient against doping and temperature", "of": {"carriers": "electrons"}, "method": {"name": "Boltzmann equation at a constant relaxation time, on r²SCAN's bands with spin–orbit coupling", "program": "VASP 6.6.1 and BoltzTraP2 26.3.1", "known_error": "In our only tests with gaps over 1 eV in r²SCAN, on three oxides and TiCoSb, whose gaps reach 2.2 eV, it fell short of all 14 measured coefficients, typically by a third."}, "notes": ["The bands are VASP's, with its own PAW files, since our DFT code can't give spin–orbit coupling with the PAW files that we made to hold 4f in the core. So their gap without the coupling can differ from the ground state's.", "BoltzTraP2 interpolated the bands from 279 k-points that symmetry leaves distinct, and misses further points near the edges by about 1 meV.", "Each mass is that of one parabolic band with as many electrons and the same conductivity or Seebeck coefficient.", "The values without an axis are for grains of all orientations side by side.", "While one sign of carrier conducts, the coefficient depends on how the relaxation time changes with energy, and not on its length. The second set of values has scattering in proportion to the density of states, which in doped crystals missed measurements by more, nearly always falling short, and sometimes had the wrong sign.", "Doping only moves the Fermi level in the static crystal's bands, which is crude at 10²¹ per cm³. Phonon drag and polarons are left out, and whether the crystal can be so doped or so heated isn't calculated.", "The remaining notes are on the crystal's structure and ground state.", "Ho is calculated as trivalent, with its 4f electrons held in the core, so their moment and levels are left out. Its PAW file is pslibrary's, regenerated with an added f projector that was set by agreement with VASP.", "The gap in r²SCAN is usually too narrow, but the 4f levels that are left out, above all Pr's and Tb's, can really lie inside a wide gap, and make the real one narrower still.", "With spin–orbit coupling a gap in r²SCAN is usually too narrow, so it needn't be nearer the real one than the gap without.", "The ground state's values with spin–orbit coupling are our DFT code's without it, plus the changes that VASP finds in r²SCAN, since our DFT code can't add it with our PAW files that hold 4f electrons in the core."], "caution": "Some of these results are doubtful; see the notes after them.", "structure": {"cell": {"a": 5.954, "c": 8.454}, "sites": [["Ba", "4d", 0, 0.5, 0.25], ["Ho", "2a", 0, 0, 0], ["Ta", "2b", 0, 0, 0.5], ["O", "4e", 0, 0, 0.2638], ["O", "8h", 0.2423, 0.2856, 0]], "relaxed_in": "r²SCAN", "starting_structure": "a calculated one from the Materials Project"}, "values": {"net_doping_per_cm3": [1e+18, 1e+19, 1e+20, 1e+21], "seebeck_coefficient_microvolt_per_K": {"300 K": [-545, -351, -184, -74], "600 K": [-677, -480, -289, -126], "900 K": [-738, -540, -344, -162]}, "seebeck_coefficient_with_scattering_by_density_of_states_microvolt_per_K": {"300 K": [-433, -244, -100, -45], "600 K": [-571, -375, -196, -85], "900 K": [-653, -456, -266, -119]}, "seebeck_coefficient_by_axis_microvolt_per_K": {"a": {"300 K": [-556, -362, -190, -78], "600 K": [-684, -487, -295, -130], "900 K": [-744, -546, -350, -166]}, "c": {"300 K": [-532, -339, -176, -70], "600 K": [-666, -469, -280, -119], "900 K": [-729, -531, -336, -155]}}, "conductivity_over_relaxation_time_1e18_per_ohm_m_s": {"300 K": [0.037, 0.36, 3.6, 35], "600 K": [0.035, 0.35, 3.5, 34], "900 K": [0.034, 0.34, 3.4, 33]}, "conductivity_over_relaxation_time_by_axis_1e18_per_ohm_m_s": {"a": {"300 K": [0.03, 0.3, 3.1, 32], "600 K": [0.031, 0.31, 3.1, 32], "900 K": [0.031, 0.31, 3.1, 31]}, "c": {"300 K": [0.049, 0.49, 4.6, 41], "600 K": [0.043, 0.43, 4.3, 39], "900 K": [0.04, 0.4, 4.0, 37]}}, "fermi_level_above_the_conduction_band_bottom_eV": {"300 K": [-0.08, -0.02, 0.05, 0.2], "600 K": [-0.25, -0.13, 0.0, 0.18], "900 K": [-0.44, -0.26, -0.07, 0.15]}, "conductivity_mass_in_electron_masses": {"300 K": [0.77, 0.77, 0.79, 0.81], "600 K": [0.8, 0.8, 0.8, 0.83], "900 K": [0.82, 0.82, 0.83, 0.85]}, "seebeck_mass_in_electron_masses": {"300 K": [1.5, 1.5, 1.8, 2.6], "600 K": [2.1, 2.1, 2.2, 2.4], "900 K": [2.2, 2.2, 2.2, 2.3]}, "highest_power_factor_over_relaxation_time_1e10_W_per_m_K2_s": {"300 K": 20, "600 K": 54, "900 K": 87}, "doping_at_that_power_factor_per_cm3": {"300 K": 8e+20, "600 K": 9e+20, "900 K": 1e+21}, "seebeck_coefficient_at_that_power_factor_microvolt_per_K": {"300 K": -84, "600 K": -133, "900 K": -162}, "with_a_coefficient_of_at_least_100_microvolt_per_K": {"highest_power_factor_over_relaxation_time_1e10_W_per_m_K2_s": {"300 K": 19}, "doping_at_that_power_factor_per_cm3": {"300 K": 5e+20}, "seebeck_coefficient_at_that_power_factor_microvolt_per_K": {"300 K": -102}}, "gap_of_these_bands_eV": 3.97}, "ground_state": {"method": "r²SCAN", "program": "our DFT code", "energy_above_hull_meV_per_atom": 0, "magnetic_order_without_4f_moments": "none"}, "notes_on_the_results": {"notes": ["The bands have a gap of 3.97 eV, against a gap of 4.08 eV without spin–orbit coupling. The 4f electrons of Ho are held in the core. That leaves out their moments, which would scatter the carriers, and their levels, which may lie in the gap and trap them.", "Within 0.3 eV of their bottom, the conduction bands have minima at Γ (one valley), at Γ (one valley, 0.03 eV higher) and at Γ (one valley, 0.29 eV higher).", "The highest power factor is sought among the dopings of 10¹⁷ to 10²¹ per cm³ that give the coefficient the carriers' own sign, and leave the Fermi level within 0.5 eV of the gap. At 900 K it is still rising at one of those limits. At 300 K its coefficient is under 100 μV/K in size, so the carriers' own conduction of heat would leave a poor thermoelectric.", "The remaining notes are on the crystal's structure and ground state.", "The ground state's band edges weren't searched for again with spin–orbit coupling, so its gap with that may be too wide."]}, "run_times": {"this_property": ["VASP, r²SCAN single point, 2 runs (10 atoms): 57 s (3×3×3 k-mesh, light settings) and 2.7 min (5×5×5 k-mesh) on 4 vCPUs (AMD EPYC).", "VASP, r²SCAN single point with band energies (10 atoms, 4×4×4 k-mesh, bands at 97 k-points): 6.1 min on 4 vCPUs (AMD EPYC).", "VASP, r²SCAN+SOC single point with band energies, 3 runs (10 atoms, 4×4×4 k-mesh): from 8.2 min (bands at 39 k-points) to 26 min (bands at 198 k-points) on 16 vCPUs (AMD EPYC), summing to 45 min.", "BoltzTraP2, band interpolation and Boltzmann transport (10 atoms, 24 bands, 279 irreducible k-points): 12 s on 4 vCPUs (AMD EPYC).", "BoltzTraP2, band interpolation and search for valleys (10 atoms, 24 bands, 279 irreducible k-points): 5 s on 4 vCPUs (AMD EPYC).", "Together these used 13 vCPU-hours."]}}